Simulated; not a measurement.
{"material": "amorphous Sb₁₃Se₄₈Te₃₉", "nominal_atomic_percent": {"Sb": 13.0, "Se": 48.0, "Te": 39.0}, "how_its_cells_were_made": "A learned potential (a NEP) cooled 6 melts of about 100 atoms (starting temperature 1200 K) at 0.7 K/ps, under 0.3 GPa, and another, PET-MAD, annealed them. VASP, in r²SCAN+rVV10 without spin, then relaxed each glass's atoms and volume at 0 K. The melts were cooled under a load, which was chosen to bring six trial glasses near their measured densities. So fast a quench leaves more disorder than a real glass has, and the composition may really crystallise or unmix.", "cell": "Number 5 of 6. One cell's values scatter about the glass's.", "atoms_in_the_cell": {"Sb": 12, "Se": 47, "Te": 38}, "structure": {"method": "A learned potential's quench, last relaxed in r²SCAN+rVV10 by our DFT code.", "cubic_cell_side_angstrom": 14.651, "positions_angstrom": {"Sb": [[11.44, 1.31, 5.2], [6.74, 10.92, 3.69], [6.07, 6.33, 10.26], [4.56, 14.43, 4.66], [8.9, 1.81, 8.32], [11.15, 10.34, 13.72], [7.99, 1.83, 3.54], [0.62, 0.87, 5.11], [13.27, 0.35, 8.61], [8.67, 4.72, 6.01], [14.12, 2.39, 14.14], [13.42, 4.73, 11.3]], "Se": [[10.96, 7.7, 13.46], [14.42, 2.34, 11.4], [11.1, 14.36, 7.31], [10.71, 2.0, 10.77], [1.57, 13.96, 11.22], [10.55, 10.5, 11.05], [4.67, 4.01, 8.08], [5.11, 14.51, 7.98], [8.35, 9.1, 7.86], [12.55, 0.3, 13.77], [5.35, 7.79, 7.19], [4.71, 10.45, 2.01], [6.4, 13.79, 2.99], [10.45, 6.88, 5.58], [7.54, 3.69, 9.78], [7.17, 0.56, 14.07], [5.02, 5.53, 12.47], [5.27, 0.88, 10.17], [12.86, 9.71, 6.48], [13.24, 14.49, 3.91], [8.07, 13.52, 10.43], [2.69, 13.96, 2.86], [12.56, 4.42, 13.79], [13.76, 10.39, 13.4], [9.57, 3.92, 3.68], [0.84, 2.76, 3.3], [1.76, 8.84, 0.86], [13.82, 5.77, 8.3], [13.01, 5.58, 2.69], [9.62, 14.49, 4.02], [3.52, 2.08, 13.4], [4.46, 7.17, 2.8], [10.57, 3.62, 7.47], [8.09, 12.33, 6.59], [8.5, 7.11, 11.09], [1.3, 5.37, 11.47], [2.05, 13.59, 7.55], [7.46, 8.26, 4.15], [7.7, 9.82, 12.91], [7.36, 12.0, 13.87], [8.77, 10.92, 2.02], [12.32, 9.37, 1.53], [14.4, 13.12, 7.21], [11.97, 12.36, 10.82], [9.42, 7.3, 8.86], [13.93, 2.29, 6.92], [7.27, 2.24, 6.21]], "Te": [[9.92, 14.44, 11.86], [1.92, 5.05, 0.44], [2.2, 3.23, 7.7], [9.86, 11.23, 8.11], [9.8, 8.81, 3.19], [14.28, 11.04, 10.95], [1.7, 12.29, 0.04], [11.19, 11.11, 5.04], [4.24, 12.85, 1.14], [3.47, 8.65, 13.53], [14.48, 8.69, 4.81], [1.16, 7.93, 11.3], [6.5, 5.49, 2.54], [1.29, 5.7, 6.79], [13.73, 8.15, 9.37], [4.08, 2.59, 4.24], [13.02, 3.03, 2.5], [5.16, 9.08, 10.69], [9.5, 4.3, 11.33], [0.09, 7.08, 0.11], [5.83, 3.0, 12.97], [2.46, 5.66, 3.12], [3.25, 7.97, 8.96], [5.16, 3.22, 1.68], [1.11, 11.11, 4.16], [3.47, 10.53, 5.47], [2.71, 1.44, 10.91], [8.98, 2.01, 0.58], [3.04, 11.3, 12.5], [5.86, 12.08, 7.91], [12.78, 11.56, 2.72], [5.99, 13.2, 12.02], [4.87, 5.57, 6.05], [6.87, 7.99, 14.47], [10.98, 0.17, 1.16], [9.37, 6.91, 0.61], [12.72, 5.79, 5.25], [2.63, 11.09, 8.09]]}}, "density": {"method": "The volume that VASP's r²SCAN+rVV10 gave after the learned potential's quench.", "known_error": "It was about 4% under the measured density in 32 chalcogenide glasses and films.", "g_per_cm3": 5.29}, "thermal_conductivity": {"method": "Calculated by the harmonic theory of Allen and Feldman, in r²SCAN+rVV10 without spin, by our plane-wave PAW DFT code. That relaxed the cell's atoms again at its volume, to 0.003 eV/Å, and found its force constants by perturbation theory, at 300 eV and Γ. They were interpolated to 4×4×4 wavevectors, with the long-ranged forces of the Born charges. A mode's diffusivity sums its couplings to the others by the heat flux, and we gave that sum's delta function a Gaussian's standard deviation of 0.3 meV, which is four spacings of the lower half of the modes. The modes have Bose–Einstein statistics, and the structure is frozen at every temperature. Anharmonicity, the long free paths of sound waves, any electrons' heat and a film's interfaces are left out.", "known_error": "It usually reads low, and it failed its check on changes. For about 35 chalcogenide glasses and films at room temperature, it gave a median of about 0.75 of the measured value, and 0.6 to 1.15 for eight in ten. Most bulk selenides read about 0.7, as did Ge₂Sb₂Te₅, the best-measured film, while one laboratory's films and two Te-rich glasses mostly read high. It followed the changes among bulk Ge–Ga–Se glasses, but among like tellurides it did worse than assuming none. Other temperatures are unchecked, and many such glasses soften or crystallise below 600 K.", "cautions": ["Some of these results are doubtful; see the notes after them."], "at_300_k_w_per_m_k": 0.153, "along_x_y_and_z_at_300_k_w_per_m_k": [0.155, 0.149, 0.154], "by_temperature_w_per_m_k": {"100 K": 0.142, "150 K": 0.149, "200 K": 0.151, "250 K": 0.152, "300 K": 0.153, "400 K": 0.154, "500 K": 0.154, "600 K": 0.154}, "notes_on_the_results": {"cautions": ["In this cell, some interpolated modes away from Γ are imaginary, and are left out."]}}, "run_times": ["r²SCAN+rVV10 relaxation, perturbation theory with a field and Allen–Feldman sums in our DFT code (97 atoms): 1,169 s on 16 vCPUs (AMD EPYC)."]}